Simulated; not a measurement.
{"formula": "C36H42O2", "space_group": "P-1", "property": "Bader charges", "method": {"name": "r²SCAN+rVV10, with Bader's analysis of the density", "program": "our DFT code", "known_error": "In our tests on over 100 crystals, our DFT code's and VASP's mean charges of an element differed by 0.01 e in the median, and by about 0.3 e at most, in perchlorates, where our DFT code's match a calculation with all the electrons."}, "notes": ["Sites are numbered by element in the order of the structure's list, and are given only where an element's atoms differ by 0.05 e or more.", "A Bader charge is not an oxidation state: in a salt it's usually smaller, and in an alloy it also counts how the atoms share the space.", "Our own script averages the atoms' charges, and gives any maximum of the density on a bond between two like atoms of a non-metal or metalloid to those atoms.", "The remaining notes are on the crystal's structure and ground state.", "In a crystal of molecules, the gap in r²SCAN+rVV10 was typically 35 to 45% narrower than by G₀W₀ in our tests."], "values": {"mean_charges_e": {"C": 0.06, "H": 0.01, "O": -1.17}, "charges_of_unlike_sites_e": {"C1": 0.01, "C2": -0.03, "C3": 0.02, "C4": -0.04, "C5": 0.0, "C6": 0.43, "C7": 0.03, "C8": 0.46, "C9": -0.02, "C10": -0.01, "C11": 0.03, "C12": 0.03, "C13": 0.03, "C14": 0.02, "C15": -0.01, "C16": 0.04, "C17": 0.03, "C18": 0.02, "H1": 0.05, "H2": 0.04, "H3": -0.01, "H4": 0.02, "H5": 0.07, "H6": -0.01, "H7": 0.07, "H8": -0.01, "H9": -0.02, "H10": 0.0, "H11": -0.01, "H12": -0.01, "H13": 0.02, "H14": -0.01, "H15": -0.02, "H16": -0.02, "H17": -0.01, "H18": -0.01, "H19": -0.02, "H20": 0.0, "H21": -0.01}, "mean_basin_volumes_Å3": {"C": 9.0, "H": 6.6, "O": 14.3}}, "structure": {"cell": {"a": 7.365, "b": 9.152, "c": 9.672, "alpha": 87.66, "beta": 76.86, "gamma": 88.59}, "sites": [["C", "2i", 0.0029, 0.3371, 0.1195], ["C", "2i", 0.0321, 0.1038, 0.2404], ["C", "2i", 0.0334, 0.4264, 0.9945], ["C", "2i", 0.0577, 0.8353, 0.6342], ["C", "2i", 0.0662, 0.1893, 0.1129], ["C", "2i", 0.0901, 0.6042, 0.7501], ["C", "2i", 0.1208, 0.688, 0.6246], ["C", "2i", 0.1245, 0.3732, 0.8657], ["C", "2i", 0.1599, 0.1384, 0.9783], ["C", "2i", 0.1891, 0.2274, 0.8572], ["C", "2i", 0.2189, 0.6239, 0.4858], ["C", "2i", 0.2234, 0.7235, 0.355], ["C", "2i", 0.3252, 0.6553, 0.2174], ["C", "2i", 0.3437, 0.7601, 0.0887], ["C", "2i", 0.3931, 0.1808, 0.4454], ["C", "2i", 0.4223, 0.2787, 0.3119], ["C", "2i", 0.4471, 0.6923, 0.9516], ["C", "2i", 0.4737, 0.7956, 0.8216], ["H", "2i", 0.0781, -0.0097, 0.2387], ["H", "2i", 0.0811, 0.9029, 0.5375], ["H", "2i", 0.0801, 0.7529, 0.3482], ["H", "2i", 0.1541, 0.52, 0.4734], ["H", "2i", 0.2099, 0.0261, 0.9711], ["H", "2i", 0.2045, 0.7968, 0.0781], ["H", "2i", 0.2618, 0.1859, 0.7559], ["H", "2i", 0.2532, 0.5566, 0.1999], ["H", "2i", 0.2921, 0.8261, 0.3655], ["H", "2i", 0.2868, 0.3187, 0.2961], ["H", "2i", 0.3167, 0.2395, 0.5374], ["H", "2i", 0.3125, 0.0847, 0.435], ["H", "2i", 0.3625, 0.5934, 0.4912], ["H", "2i", 0.3378, 0.8365, 0.8066], ["H", "2i", 0.3724, 0.5954, 0.9329], ["H", "2i", 0.4172, 0.8582, 0.1065], ["H", "2i", 0.416, 0.3481, 0.0358], ["H", "2i", 0.4647, 0.6183, 0.2274], ["H", "2i", 0.4485, 0.1083, 0.1614], ["H", "2i", 0.474, 0.858, 0.5335], ["H", "2i", 0.4991, 0.376, 0.326], ["O", "2i", 0.1542, 0.4605, 0.7433]], "relaxed_in": "r²SCAN+rVV10", "starting_structure": "a measured one from the Crystallography Open Database"}, "ground_state": {"method": "r²SCAN+rVV10", "program": "our DFT code", "energy_above_hull_meV_per_atom": 99, "magnetic_order": "none"}, "notes_on_the_results": {"notes": ["The remaining notes are on the crystal's structure and ground state.", "Its volume ends 5% smaller than in the measured structure from which it began. The calculation leaves out thermal and zero-point expansion."]}, "run_times": {"this_property": ["Our DFT code, r²SCAN+rVV10 single point with Bader charges (80 atoms, 60 k-points): 50 s on 16 vCPUs (Intel Xeon)."]}}